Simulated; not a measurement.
{"formula": "Y(HCO2)3", "space_group": "R3m", "property": "orbital make-up of the electronic states", "method": {"name": "r²SCAN, with Löwdin's projections of the states", "program": "our DFT code", "known_error": "In our tests on 61 crystals, our DFT code and VASP agreed within 0.05 eV on a centre and 1 point on a share nine times in ten, but another choice of orbitals often changes a share by 10 to 60% of itself, and typically moves a centre by 0.1 eV, or by 0.3 for an early metal's d and 0.7 for a metal's p."}, "notes": ["Our DFT code projects the states on free atoms' orbitals, made orthogonal by Löwdin's method, and our own script averages over energy, so counts and shares are approximate.", "A shell's centre is the mean energy of the middle 80% of its filled states, over all its element's atoms, and its marks are the means around their 10% and 90% points. Its count includes its share of the bonds, so a formally empty shell has one too.", "What a shell has below the lowest energy that is counted, as in the 2s bands of N, O and F, is left out, so its count can be short.", "Energies are from the valence-band top, and states are counted down to −12 eV. A shell may have gaps between its marks, so its centre is a mean and needn't be a level. Weight in a distant band can pull a mark far out, and the centre too.", "The shares of the highest filled and the lowest empty state are means over any states that are degenerate with them. Those within 0.3 eV can differ, since a flatter band nearby can outweigh that state.", "The rest of the states lies in shells that aren't named, such as most elements' outer s, or in no orbital, as between the atoms. Most metals' empty p shells aren't projected on, so their neighbours' counts and shares take in part of that weight.", "The d shell of Y is wide enough to take in part of the neighbours' states, so its weight in the filled states can be too high.", "The remaining notes are on the crystal's structure and ground state.", "The gap in r²SCAN is typically 20 to 30% too narrow, by our tests."], "structure": {"cell": {"a": 10.361, "c": 3.963}, "sites": [["Y", "3a", 0, 0, 0], ["H", "9b", 0.1612, 0.8388, 0.4754], ["C", "9b", 0.1796, 0.8204, 0.2119], ["O", "9b", 0.1315, 0.8685, 0.9831], ["O", "9b", 0.2492, 0.7508, 0.1608]], "relaxed_in": "r²SCAN", "starting_structure": "a calculated one from the Materials Project"}, "values": {"filled_shells": {"Y 4d": {"electrons_per_atom": 1.1, "centre_eV": -3.92, "lower_mark_eV": -7.9, "upper_mark_eV": -1.0}, "H 1s": {"electrons_per_atom": 0.8, "centre_eV": -5.62, "lower_mark_eV": -9.3, "upper_mark_eV": -0.6}, "C 2p": {"electrons_per_atom": 2.0, "centre_eV": -5.87, "lower_mark_eV": -8.9, "upper_mark_eV": -3.6}, "O 2p": {"electrons_per_atom": 4.7, "centre_eV": -3.22, "lower_mark_eV": -7.3, "upper_mark_eV": -0.7}}, "shares_within_0.3_eV_of_the_valence_band_top_percent": {"O 2p": 78, "H 1s": 10, "C 2p": 5, "Y 4d": 2, "the rest": 5}, "shares_within_0.3_eV_of_the_conduction_band_bottom_percent": {"C 2p": 52, "O 2p": 29, "Y 4d": 12, "the rest": 7}, "shares_of_the_highest_filled_state_percent": {"O 2p": 78, "H 1s": 9, "C 2p": 5, "Y 4d": 3, "the rest": 6}, "shares_of_the_lowest_empty_state_percent": {"C 2p": 51, "O 2p": 28, "Y 4d": 14, "the rest": 7}}, "ground_state": {"method": "r²SCAN", "program": "our DFT code", "energy_above_hull_meV_per_atom": 129, "magnetic_order": "none"}, "run_times": {"this_property": ["Our DFT code, r²SCAN single point with density of states (13 atoms, 7×7×7 k-mesh, 15×15×15 k-mesh for the density of states): 21 s on 16 vCPUs (AMD EPYC)."]}}